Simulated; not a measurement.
{"film": "amorphous InGaZnO₄", "defect": "an oxygen vacancy", "method": "Plane-wave PAW DFT in VASP 6.6.1, with the potentials In_d, Ga_d_GW, Zn, O and H, at 450 eV, in a periodic amorphous cell of about 72 metal atoms, made self-consistent at the one k-point (¼, ¼, ¼). Each run begins with a rough one in PBEsol, which in a charged cell gives a BRMIX warning, as it starts from neutral atoms. Every run is a single point at a structure that r²SCAN relaxed in our DFT code, in a cell that a learned potential had quenched. A defect's structure is a minimum from a search about one site. It needn't be the lowest there, nor its charge the stable one. The cell has one defect for about 100 O, and a uniform background cancels any charge. Its O are matched to the perfect film's by the least movement, which also names any vacant site, and a distance from the defect is from the nearest of that site and its H. r²SCAN and LAK are meta-GGAs, and HSE06 is a screened hybrid. A shift is a core electron's binding energy, as XPS sees it, less its element's mean in the perfect cell. An initial-state shift has no hole, and is that of the depth of r²SCAN's 1s level, for the metals too. A shift with the hole comes from the cost in total energy of taking an electron from one atom's O 1s, In 3d, Ga 2p or Zn 2p shell and out of the cell, while the valence electrons relax, without spin, and the atoms and the other core electrons are held. That cost less the 1s level's depth is set against its mean over eight O, or two atoms of that metal, drawn at random from the perfect cell, and the difference is added to the initial-state shift. A defect's cell is aligned with the perfect one on the levels of the half of the atoms that lie furthest from the defect. The atoms described are any hydroxyl's O, the nearest metal to any H on metal and, where electrons are trapped, the nearby metal or pair of metals whose spheres gain most s electrons in r²SCAN. Beside an H, those must also match the metals that hold the electrons in our DFT code. If that leaves no O or no metal, the most changed one is added, which is that within 4 Å whose 1s level the defect moves most, up or down. In, Ga and Zn count as bonded to O within 2.65, 2.35 and 2.5 Å, and to H within 2.45, 2.2 and 2.25, and H to O within 1.3.", "film's_making": "The film is modelled by 8 cubic, periodic and stoichiometric cells of 168 atoms, with no surface and no hydrogen of their own. A learned potential cooled each from a melt, at 10 K/ps from 1,900 to 700 K, at no pressure. r²SCAN relaxed the cells to zero pressure, though a cube keeps a shear stress of about 1 GPa, and aged them: it put a vacancy (neutral, and +2) or a proton at each O, or a hydride beside each metal atom, relaxed, undid that and relaxed again, and kept any form that was over 0.04 eV lower with no O–O or metal–metal bond. A wider search can still find lower ones. A sputtered or ALD film isn't made so, and its structure may differ.", "known_errors": "An initial-state shift can have the wrong sign beside a defect: in our first 450 or so defects, r²SCAN's hole added 0.4 to 1.0 eV at a hydroxyl, and took 0.3 to 1.0 eV from a metal with trapped electrons, 0.2 ± 0.1 from a hydride's metal and 0.1 ± 0.2 from an O beside a vacancy. Beside a charged defect that was alone, with no free carriers, the shifts would be roughly 0.2 eV higher for each positive charge and lower for each negative one, which can be 100% of them, and that isn't added. The few drawn atoms leave the zero of the shifts with a hole unsure by about 0.04 eV, or 8% of a shift of 0.5 eV. In five defects' cells, a cutoff of 600 eV or four k-points moved r²SCAN's shifts by at most 0.01 eV, or 2% of their mean size. Between gases, such shifts were within about 5% of those of PySCF with all electrons, though each metal had only two or three gases. No larger cell was tried, and no second code has repeated a film.", "lab_check": "Against hydroxyls' measured O 1s shifts in eight crystalline hydroxides and oxyhydroxides, r²SCAN's were 14% (0.16 eV) off on average, mostly too small, which passes our bar of 25%. LAK's and HSE06's were 12% off. In amorphous InGaZnO₄, ZnGa₂O₄ and ZnAl₂O₄, seven separations of O 1s from a metal's line, less the same in that metal's own oxide, were 92% (0.23 eV) off in r²SCAN, which misses that bar, though the sources themselves scatter by 0.1 to 0.3 eV. The shifts of metal–metal bonds in GaSe and InSe had the right sign and were 33% too small, but are too few for a test. No shift at a vacancy or a hydride was checked.", "series": "XPS shifts: oxygen vacancies in amorphous InGaZnO₄", "cell": {"name": "cell 7, site 105", "atoms_with_no_defect": "In24 Ga24 Zn24 O96", "side_Å": 12.85, "film's_density_g/cm³": 5.84}, "charge": "+2", "metals_about_the_vacant_site_in_the_perfect_film": "InGaZn2", "atoms_within_4_Å_of_the_defect_or_described_below,_by_their_numbers_in_this_cell,_xyz_in_Å": "the vacant site: 0.00 0.00 0.00; O 149: 1.39 0.48 0.59; Ga 28: 1.57 -0.41 -1.13; Zn 48: 0.11 2.08 0.34; Zn 65: -2.12 -0.52 0.23; O 109: -1.65 1.33 0.78; O 85: 1.07 -2.17 0.10; In 20: 0.92 -1.05 1.98; O 127: -1.62 -2.24 -0.66; O 84: 1.61 1.29 -2.09; O 94: 0.83 -1.50 -2.52; O 124: -0.41 2.98 -1.22; O 78: -0.37 0.01 3.26; Ga 40: -0.65 -2.56 -2.29; O 91: -2.75 -0.86 2.08; Ga 24: -0.14 2.11 -2.87; O 90: -1.61 0.93 -3.06; Zn 70: -0.56 -3.49 0.60; O 120: 1.17 3.10 1.71; Zn 60: -2.23 0.93 2.84; O 101: 3.28 -1.12 -1.40; O 129: -0.11 -2.88 2.44; O 151: -3.59 -0.28 -1.18; In 5: 2.87 1.76 1.77; Ga 36: -3.05 2.50 0.35", "about_this_form": ["The perfect film here is a lower form of the cell, to which the search for this defect led, though the drawn atoms are the first form's."], "atoms": [{"line": "O 1s of atom 149", "is": "the most changed O within 4 Å", "neighbours_(and_how_many_O_each_metal_has)": "Ga at 1.95 Å (5 O), Zn at 2.06 Å (4 O), In at 2.12 Å (5 O), In at 2.29 Å (5 O)", "from_the_defect_Å": 1.58, "in_the_perfect_film": "Ga at 2.07 Å (5 O), In at 2.09 Å (5 O), In at 2.13 Å (6 O), Zn at 2.27 Å (5 O)", "moved_from_there_Å": 1.21, "initial-state_shift_in_r²SCAN_eV": 0.84, "of_which_the_change_from_the_perfect_film_eV": 1.16, "shift_with_the_hole_eV": {"r²SCAN": 0.55, "LAK": 0.57, "HSE06": 0.6}}, {"line": "Zn 2p of atom 65", "is": "the most changed metal within 4 Å", "neighbours": "O at 1.98, 1.99, 1.99 and 2.05 Å; nearest metal Zn at 3.00 Å", "from_the_defect_Å": 2.2, "in_the_perfect_film": "O at 1.98, 2.05, 2.12, 2.13 and 2.22 Å; nearest metal Zn at 3.05 Å", "moved_from_there_Å": 0.21, "initial-state_shift_in_r²SCAN_eV": 0.86, "of_which_the_change_from_the_perfect_film_eV": 0.72, "shift_with_the_hole_eV": {"r²SCAN": 0.75, "LAK": 0.79, "HSE06": 0.79}}], "other_atoms_within_4_Å": {"columns": "the atom (and its neighbours), its distance from the defect in Å, its initial-state shift in r²SCAN, and the change in that from the perfect film, in eV", "rows": ["Ga 28 (5 O) 1.98 0.56 0.51", "Zn 48 (4 O) 2.11 0.09 0.43", "O 109 (GaZn3) 2.26 0.38 0.76", "O 85 (In2GaZn, was In2Zn) 2.42 0.11 0.67", "In 20 (5 O, was 6 O) 2.42 0.16 0.32", "O 127 (InGaZn2) 2.84 0.53 0.51", "O 84 (Ga3Zn) 2.93 0.33 0.10", "O 94 (InGa2) 3.05 0.28 0.27", "O 124 (InGaZn) 3.25 -0.81 0.15", "O 78 (InGaZn, was InGaZn2) 3.28 -0.04 0.04", "Ga 40 (4 O) 3.50 0.22 0.17", "O 91 (GaZn3) 3.55 0.11 0.13", "Ga 24 (5 O) 3.56 -0.20 -0.04", "O 90 (InGa2) 3.58 0.29 0.04", "Zn 70 (4 O) 3.58 0.39 0.41", "O 120 (In2Zn2) 3.73 0.71 0.10", "Zn 60 (5 O) 3.73 -0.15 0.09", "O 101 (In2GaZn) 3.74 0.42 0.41", "O 129 (InGaZn2) 3.78 0.13 0.18", "O 151 (In2GaZn) 3.79 0.89 0.09", "In 5 (5 O) 3.80 0.40 0.53", "Ga 36 (4 O) 3.96 0.24 0.38"]}, "initial-state_shifts_in_r²SCAN_of_the_cell's_95_O": {"mean_change_from_the_perfect_film_of_the_14_within_4_Å_eV": 0.33, "greatest_eV": {"here": 1.02, "at_the_same_sites_in_the_perfect_film": 1.01}, "number_over_+0.8_eV": {"here": 5, "at_the_same_sites_in_the_perfect_film": 3}}, "rough_addition_to_the_shifts_beside_the_defect_if_it_were_alone,_with_no_background_or_free_carriers,_as_a_point_charge_in_the_film's_calculated_static_permittivity_eV": 0.4, "mean_seconds_for_one_hole_on_16_vCPUs,_with_the_last_two_starting_from_r²SCAN's_orbitals": {"the start in PBEsol": 359, "r²SCAN": 737, "LAK": 700, "HSE06": 4760}, "run_times": ["r²SCAN ground state, with core levels and field gradients, in VASP, 2 runs (167 to 168 atoms): 767 to 941 s each on 16 vCPUs (AMD EPYC, Intel Xeon).", "single points with a core hole in r²SCAN, then LAK, then HSE06, in VASP, 2 runs (167 atoms): 5,430 to 7,686 s each on 16 vCPUs (AMD EPYC).", "LAK ground state, with core levels and field gradients, in VASP (167 atoms): 783 s on 16 vCPUs (AMD EPYC).", "HSE06 ground state, with core levels and field gradients, in VASP (167 atoms): 2,565 s on 16 vCPUs (AMD EPYC)."]}